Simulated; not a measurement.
{"title": "Co-reactant's ligand exchange, on hydroxylated monoclinic HfO₂(-111), with 2.3 terminal OH and 2.3 bridging OH per nm²: first Ti(OiPr)₄ binds at O–H and loses OiPr as iPrOH; and in this step H₂O replaces the grafted group's OiPr with OH, releasing iPrOH", "sort": "co-reactant's ligand exchange", "process": "Steps of this sort occur in a co-reactant's half-cycle of atomic layer deposition. These molecules and this surface are one of many combinations that were calculated for comparison, and need not be a working process.", "equation": "O–Ti(OiPr)₃* + H₂O → O–Ti(OH)(OiPr)₂* + iPrOH", "notation": "A star marks what is bound to the surface. The atoms before a grafted atom count the surface's hydrogens that its ligands have taken, and it may be bonded to more. OiPr is isopropoxo.", "surface": "hydroxylated monoclinic HfO₂(-111), with 2.3 terminal OH and 2.3 bridging OH per nm², carrying the product of O–H* + Ti(OiPr)₄ → O–Ti(OiPr)₃* + iPrOH. Its Ti atom is bonded to two O of the face's own", "molecules": ["Ti(OiPr)₄, tetraisopropoxotitanium (TTIP)", "H₂O, water", "iPrOH, isopropanol"], "series": [{"series": "on several surfaces: first Ti(OiPr)₄ binds at X–H and loses OiPr as iPrOH; and in this step H₂O replaces the grafted group's OiPr with OH, releasing iPrOH", "what_changes": "the surface", "here": "hydroxylated monoclinic HfO₂(-111), with 2.3 terminal OH and 2.3 bridging OH per nm²"}, {"series": "on hydroxylated monoclinic HfO₂(-111), with 2.3 terminal OH and 2.3 bridging OH per nm²: first TiL₄ binds at O–H and loses L as HL; and in this step H₂O replaces the grafted group's L with OH, releasing HL", "what_changes": "the ligand L", "here": "OiPr"}], "method": {"slab": "The slab was cut from the bulk crystal, with 3 trilayers, of which the lowest is held. Water was split on it, at places that were sought with the learned potential PET-MAD and ranked in r²SCAN+rVV10. Its back has the same ending, which is held too. The cell has r²SCAN+rVV10's own lattice constants. A terminal OH can lean over to bridge two Hf at almost no change of energy, so an adsorbate can move it. On the like face of ZrO₂ every OH is bridging. For this record DFT relaxed all but the 45 held atoms of the slab's 159 (Hf₃₆TiC₉H₃₂O₈₁), in a periodic cell of 11.87 by 12.09 Å at 114° (1.31 nm²) that is 30 Å high.", "dft": "Plane-wave PAW DFT in our DFT code, with a cutoff of 540 eV (around which the plane waves fade out), the Γ point alone, Gaussian smearing of 0.01 eV and a dipole correction. Each gas is one molecule in a box, at the same cutoff. Structures were converged on r²SCAN+rVV10's own forces, to 0.03 eV/Å unless a doubt says otherwise, by our optimiser, in which a learned potential only chooses the next point. Each energy is then a single point with a search for lower electronic states, magnetic ones included. The values in HSE06-D3(BJ), rev-vdW-DF2, RPBE and ωB97M-V are such single points on r²SCAN+rVV10's structures, and not those methods' own minima or saddles. RPBE has no dispersion term, so can put a state that dispersion binds, as it does a large adsorbed molecule, far too high.", "search": "Paths were searched with the potential PET-MAD (PET-MAD-S 1.6, learned from r²SCAN without spin), with D3(BJ) added. From 7 choices of reacting atoms it relaxed 254 poses with the bonds half made, tried to climb from 45 of them to saddles, and drove the bonds from 20 other starts, and found 37 paths, repeats included. The choices were of these sorts: at the grafted Ti, with the molecule's hydrogen going straight to the OiPr; at the grafted Ti, with the molecule's proton passed on by an OH bonded to one Hf; at the grafted Ti, with the molecule's proton passed on by an OH bonded to two Hf. A second learned potential made 140 further searches for saddles and relaxed 200 poses of the adsorbed gas. 7 of the lowest paths were then tried in DFT. The record gives one that runs downhill from the gas if there is one, and otherwise the lowest, preferring those without side reactions. Each saddle has a negative curvature in DFT, and was followed down on both sides. A lower path, or another reaction altogether, may exist. Any barrier between the gas and the path's start wasn't searched for in DFT.", "zero_point_terms": "They are harmonic, from the vibrations of 20 atoms at and around the reacting bonds, with all the others held. Each is for r²SCAN+rVV10's own states, and needn't suit a method whose value is between others.", "warnings": "The optimiser's points go through the program's interface for dynamics, which can warn of a trajectory's energy whenever the search jumps to an unrelated structure. A real change of electronic state at a given structure shows against its single point, and is then listed as a doubt."}, "known_errors": ["This sort of step missed our check against measurements. Against 4 measured apparent activation energies, of silanes with silica's OH and of water with Al–CH₃, with zero-point terms added, r²SCAN+rVV10 was off by 0.27 eV on average (31% of their mean size), and too low in 2. On the same structures the error was 0.26 eV (30%) in HSE06-D3(BJ), 0.28 eV (33%) in rev-vdW-DF2, 0.48 eV (56%) in RPBE. Of 5 differences over 0.3 eV between those cases, r²SCAN+rVV10 had the right sign in 3, and was off by 0.45 eV (55%) on average. One reference was measured in supercritical CO₂, and one is our slope through two measured rates. No barrier of a metal precursor, or on a nitride, was checked. As a rough test of energies, one molecule's ligand exchanges in r²SCAN+rVV10 released this share of a whole cycle's measured heat, which includes the film's condensation: 72% for Al₂O₃.", "In 97 random steps of this kind, searched with one potential, a second search with twice the tries found a path more than 0.1 eV lower, or one with no barrier, in 16, where barriers averaged 0.9 eV. Three slower ones hadn't ended, and neither search can find a mechanism that wasn't among its routes.", "On our structures, mostly of non-metals, VASP's single points repeated 133 of r²SCAN+rVV10's barriers to 0.008 eV on average (1% of their mean size), and 159 reaction energies to 0.012 eV (1%). A finer k-mesh moved such values by under 0.01 eV on average (under 1%), and by 0.17 eV at most.", "Energies are electronic ones, extrapolated to no smearing, with no zero-point, thermal or entropy terms and no spin–orbit coupling. They hold for this slab and coverage, and the slab's size wasn't varied for this case."], "doubts": ["Some of these results are doubtful; see the notes after them."], "reacting_bonds": {"site_and_mechanism": "at the grafted Ti, with the molecule's hydrogen going straight to the OiPr", "bonds_to_form": ["H161–O152", "Ti126–O160"], "bonds_to_break": ["O160–H161"], "bonds_free_to_break_or_stay": ["Hf107–O152", "Ti126–O152"]}, "outcome": "One saddle was found on the path.", "values": [{"quantity": "barrier", "definition": "The energy of the saddle less that of the path's start.", "eV": {"r²SCAN+rVV10": 1.55, "HSE06-D3(BJ)": 1.64, "rev-vdW-DF2": 1.49, "RPBE": 1.66, "ωB97M-V": 1.68}, "agreement": "The slab's 4 methods with dispersion span 0.19 eV, or 12% of r²SCAN+rVV10's value.", "zero_point_term_to_add_eV": {"r²SCAN+rVV10": -0.11}}, {"quantity": "saddle's energy from the gas", "definition": "The energy of the saddle less that of the reactants apart. It's negative where the saddle lies below the gas's level.", "eV": {"r²SCAN+rVV10": 0.24, "HSE06-D3(BJ)": 0.43, "rev-vdW-DF2": 0.36, "RPBE": 1.09, "ωB97M-V": 0.4}, "agreement": "The slab's 4 methods with dispersion agree on the sign, and span 0.19 eV, or 79% of r²SCAN+rVV10's value. RPBE, without dispersion, has the same sign as r²SCAN+rVV10.", "zero_point_term_to_add_eV": {"r²SCAN+rVV10": 0.01}}, {"quantity": "reverse barrier", "definition": "The energy of the saddle less that of the path's end.", "eV": {"r²SCAN+rVV10": 0.09, "HSE06-D3(BJ)": 0.13, "rev-vdW-DF2": 0.08, "RPBE": 0.2, "ωB97M-V": 0.19}, "agreement": "The slab's 4 methods with dispersion span 0.11 eV.", "zero_point_term_to_add_eV": {"r²SCAN+rVV10": -0.11}}, {"quantity": "adsorption energy", "definition": "The energy of the path's start less that of the reactants apart. It's negative where the gas binds, before it reacts. Only places near the reacting sites were searched.", "eV": {"r²SCAN+rVV10": -1.3, "HSE06-D3(BJ)": -1.21, "rev-vdW-DF2": -1.13, "RPBE": -0.57, "ωB97M-V": -1.28}, "agreement": "The slab's 4 methods with dispersion agree on the sign, and span 0.17 eV, or 13% of r²SCAN+rVV10's value. RPBE, without dispersion, has the same sign as r²SCAN+rVV10.", "zero_point_term_to_add_eV": {"r²SCAN+rVV10": 0.12}}, {"quantity": "reaction energy", "definition": "The energy of the products apart less that of the reactants apart. It's negative where the step releases energy. The surface after was relaxed from this path's end, and may not be in its lowest form.", "eV": {"r²SCAN+rVV10": 0.27, "HSE06-D3(BJ)": 0.32, "rev-vdW-DF2": 0.24, "RPBE": -0.41, "ωB97M-V": 0.32}, "agreement": "The slab's 4 methods with dispersion agree on the sign, and span 0.08 eV, or 30% of r²SCAN+rVV10's value. RPBE, without dispersion, has the opposite sign to r²SCAN+rVV10.", "zero_point_term_to_add_eV": {"r²SCAN+rVV10": 0.05}}, {"quantity": "reaction energy before anything leaves", "definition": "The energy of the path's end less that of the reactants apart.", "eV": {"r²SCAN+rVV10": 0.16, "HSE06-D3(BJ)": 0.31, "rev-vdW-DF2": 0.28, "RPBE": 0.9, "ωB97M-V": 0.21}, "agreement": "The slab's 4 methods with dispersion agree on the sign, and span 0.15 eV, or 94% of r²SCAN+rVV10's value. RPBE, without dispersion, has the same sign as r²SCAN+rVV10.", "zero_point_term_to_add_eV": {"r²SCAN+rVV10": 0.12}}, {"quantity": "desorption energy of what leaves", "definition": "The energy of the products apart less that of the path's end. It includes the surface's relaxation afterwards, and no barrier to it was searched for.", "eV": {"r²SCAN+rVV10": 0.11, "HSE06-D3(BJ)": 0.01, "rev-vdW-DF2": -0.04, "RPBE": -1.31, "ωB97M-V": 0.1}, "agreement": "The slab's 4 methods with dispersion disagree on the sign, and span 0.15 eV, or 136% of r²SCAN+rVV10's value. RPBE, without dispersion, has the opposite sign to r²SCAN+rVV10.", "zero_point_term_to_add_eV": {"r²SCAN+rVV10": -0.07}}], "rate_constants": {"about": "log₁₀ of rates in s⁻¹ over one saddle at one site, by harmonic transition-state theory. Each takes its method's energies, and r²SCAN+rVV10's quantum vibrations of the atoms that the zero-point terms cover, with those under 50 cm⁻¹ raised to that. The spread is that of the methods with dispersion. It isn't the whole error, since tunnelling, other paths, anharmonic motion and the other atoms' entropy are left out. None is given where a barrier is too low for the theory, or from a molecule that the method binds by under 3kT. They haven't been checked against measurements, and aren't rates of growth or etching.", "tables": [{"of": "From the gas over the saddle. It's for a free site and an ideal gas at 1 Torr, and holds while adsorbed molecules mostly desorb again. None is given where they would mostly fill the site.", "rates": [{"celsius": 300, "log10_per_second": {"r²SCAN+rVV10": -0.3, "HSE06-D3(BJ)": -2.0, "rev-vdW-DF2": -1.4, "RPBE": -7.8, "ωB97M-V": -1.7}, "spread_in_decades": 1.7}, {"celsius": 400, "log10_per_second": {"r²SCAN+rVV10": 0.0, "HSE06-D3(BJ)": -1.4, "rev-vdW-DF2": -0.9, "RPBE": -6.4, "ωB97M-V": -1.2}, "spread_in_decades": 1.4}]}, {"of": "From the path's start over the saddle. The molecule can desorb instead, so this doesn't rank gases by how readily they react.", "rates": [{"celsius": 100, "log10_per_second": {"r²SCAN+rVV10": -6.8, "HSE06-D3(BJ)": -8.1, "rev-vdW-DF2": -6.1, "RPBE": -8.3, "ωB97M-V": -8.7}, "spread_in_decades": 2.6}, {"celsius": 200, "log10_per_second": {"r²SCAN+rVV10": -2.7, "HSE06-D3(BJ)": -3.7, "rev-vdW-DF2": -2.1, "RPBE": -3.9, "ωB97M-V": -4.2}, "spread_in_decades": 2.1}, {"celsius": 300, "log10_per_second": {"r²SCAN+rVV10": 0.0, "HSE06-D3(BJ)": -0.9, "rev-vdW-DF2": 0.4, "RPBE": -1.0, "ωB97M-V": -1.2}, "spread_in_decades": 1.6}, {"celsius": 400, "log10_per_second": {"r²SCAN+rVV10": 1.9, "HSE06-D3(BJ)": 1.2, "rev-vdW-DF2": 2.3, "RPBE": 1.0, "ωB97M-V": 0.9}, "spread_in_decades": 1.4}]}]}, "notes": ["A separate search over sites and conformers found no product of this equation alone that lies more than 0.05 eV below this path's."], "states": {"about": "All of these are r²SCAN+rVV10's, unless a key names another method. An atom's number is its place in the cell, and a bonded neighbour is any atom within about 1.3 times the sum of the covalent radii, which at a saddle can be a mere contact. Energies count from the surface before the step, with any arriving gas far away. An imaginary wavenumber is from DFT's curvature along a direction that the optimiser's model gave, so its size is a lower limit. Stiff vibrations are the harmonic ones above 1300 cm⁻¹, of the atoms around the reacting bonds alone. A slab's gap and edges are those of the whole thin slab at its k-points, surface states and underside included, so they aren't the material's own. Where a molecule has no bound empty level, its LUMO is a state of its box. The dipole is the whole cell's, and is positive where its positive end is on top.", "in_order": [{"state": "the surface before the step", "is": "a minimum", "lengths_Å": {"Hf107–O152": 2.17, "Ti126–O152": 1.96}, "bonded_neighbours_Å": {"Hf107": "O96 2.03, O83 2.09, O85 2.15, O152 2.17, O116 2.18, O109 2.21, O114 2.22", "Ti126": "O121 1.77, O130 1.80, O141 1.94, O152 1.96, O109 2.07", "O152": "C150 1.45, Ti126 1.96, Hf107 2.17"}, "bader_charges_e": {"Hf107": 2.75, "Ti126": 2.28, "O152": -1.22}, "gap_eV": {"r²SCAN+rVV10": 4.17, "HSE06-D3(BJ)": 5.46}, "band_edges_from_the_vacuum_eV": {"r²SCAN+rVV10": {"highest_filled": -6.25, "lowest_empty": -2.08}, "HSE06-D3(BJ)": {"highest_filled": -7.02, "lowest_empty": -1.56}}, "dipole_e_Å": 0.57}, {"state": "the arriving gas", "is": "a molecule of H₂O", "lengths_Å": {"O160–H161": 0.96}, "stiff_vibrations_per_cm": [1642, 3811, 3913], "bonded_neighbours_Å": {"O160": "H161 0.96, H162 0.96", "H161": "O160 0.96"}, "bader_charges_e": {"O160": -1.13, "H161": 0.57}, "homo_lumo_gap_eV": {"r²SCAN+rVV10": 7.22, "HSE06-D3(BJ)": 7.97}}, {"state": "the path's start", "is": "a minimum", "energy_eV": -1.3, "lengths_Å": {"H161–O152": 4.05, "Ti126–O160": 4.28, "O160–H161": 0.99, "Hf107–O152": 2.18, "Ti126–O152": 1.94}, "bonded_neighbours_Å": {"Hf107": "O96 2.02, O83 2.08, O85 2.14, O116 2.17, O152 2.18, O114 2.22, O109 2.23", "Ti126": "O121 1.79, O130 1.80, O141 1.94, O152 1.94, O109 2.05", "O152": "C150 1.45, Ti126 1.94, Hf107 2.18", "O160": "H162 0.97, H161 0.99, Hf101 2.33", "H161": "O160 0.99"}, "bader_charges_e": {"Hf107": 2.75, "Ti126": 2.29, "O152": -1.21, "O160": -1.23, "H161": 0.64, "sum over the atoms from the gas": 0.02}, "gap_eV": {"r²SCAN+rVV10": 3.99, "HSE06-D3(BJ)": 5.27}, "dipole_e_Å": 0.68, "other_bonds_since_the_reactants": "Hf101–O160 formed"}, {"state": "the saddle", "is": "a saddle", "energy_eV": 0.24, "lengths_Å": {"H161–O152": 1.17, "Ti126–O160": 2.45, "O160–H161": 1.22, "Hf107–O152": 2.26, "Ti126–O152": 2.29}, "angles_deg": {"O160–H161–O152": 149, "Hf107–O152–H161": 92, "Ti126–O152–H161": 77, "H161–O160–Ti126": 70, "O152–Ti126–O160": 58}, "imaginary_wavenumber_per_cm": 382, "bonded_neighbours_Å": {"Hf107": "O96 2.01, O83 2.06, O85 2.15, O116 2.17, O109 2.20, O114 2.22, O152 2.26", "Ti126": "O121 1.73, O130 1.82, O141 1.91, O109 2.01, O152 2.29, O160 2.45", "O152": "H161 1.17, C150 1.46, Hf107 2.26, Ti126 2.29", "O160": "H162 0.96, H161 1.22, Hf97 2.34, Ti126 2.45", "H161": "O152 1.17, O160 1.22"}, "bader_charges_e": {"Hf107": 2.75, "Ti126": 2.25, "O152": -1.23, "O160": -1.29, "H161": 0.64}, "gap_eV": {"r²SCAN+rVV10": 4.0, "HSE06-D3(BJ)": 5.29}, "dipole_e_Å": 0.67, "other_bonds_since_the_reactants": "Hf97–O160 formed"}, {"state": "the path's end", "is": "a minimum", "energy_eV": 0.16, "lengths_Å": {"H161–O152": 0.98, "Ti126–O160": 2.19, "O160–H161": 1.71, "Hf107–O152": 2.32, "Ti126–O152": 2.54}, "bonded_neighbours_Å": {"Hf107": "O96 2.01, O83 2.05, O85 2.14, O116 2.18, O109 2.19, O114 2.22, O152 2.32", "Ti126": "O121 1.72, O130 1.82, O141 1.95, O109 2.01, O160 2.19", "O152": "H161 0.98, C150 1.47, Hf107 2.32", "O160": "H162 0.96, Ti126 2.19, Hf97 2.25", "H161": "O152 0.98"}, "bader_charges_e": {"Hf107": 2.75, "Ti126": 2.25, "O152": -1.21, "O160": -1.28, "H161": 0.63}, "gap_eV": {"r²SCAN+rVV10": 4.09, "HSE06-D3(BJ)": 5.4}, "dipole_e_Å": 0.72, "other_bonds_since_the_reactants": "Hf97–O160 formed"}, {"state": "the surface after the step", "is": "a minimum", "lengths_Å": {"Ti126–O160": 1.98}, "stiff_vibrations_per_cm": [3856], "bonded_neighbours_Å": {"Hf107": "O96 2.02, O83 2.08, O85 2.14, O160 2.15, O116 2.17, O114 2.22, O109 2.23", "Ti126": "O121 1.77, O130 1.80, O141 1.93, O160 1.98, O109 2.05", "O160": "H162 0.96, Ti126 1.98, Hf107 2.15"}, "bader_charges_e": {"Hf107": 2.75, "Ti126": 2.28, "O160": -1.26}, "gap_eV": {"r²SCAN+rVV10": 4.21, "HSE06-D3(BJ)": 5.51}, "band_edges_from_the_vacuum_eV": {"r²SCAN+rVV10": {"highest_filled": -6.32, "lowest_empty": -2.1}, "HSE06-D3(BJ)": {"highest_filled": -7.09, "lowest_empty": -1.57}}, "dipole_e_Å": 0.52, "other_bonds_since_the_reactants": "Hf107–O160 formed"}, {"state": "the leaving gas", "is": "a molecule of C₃H₈O", "lengths_Å": {"H161–O152": 0.96}, "bonded_neighbours_Å": {"O152": "H161 0.96, C150 1.43", "H161": "O152 0.96"}, "bader_charges_e": {"O152": -1.11, "H161": 0.55}, "homo_lumo_gap_eV": {"r²SCAN+rVV10": 6.31, "HSE06-D3(BJ)": 6.9}}]}, "structures": {"about": "Positions in Å of the reacting groups and the atoms that hold them, with the vacuum along +z. The slab is periodic in its plane, so two bonded atoms may be printed a cell apart. The minima and saddles are r²SCAN+rVV10's.", "the path's start": "O83 0.36 9.89 13.62; O85 -2.36 10.92 13.93; O96 0.65 12.47 14.79; Hf97 -3.64 9.34 14.69; Hf101 5.13 10.56 14.90; Hf107 -0.60 10.92 15.16; O109 -1.59 8.94 15.41; O114 -1.69 12.81 15.53; O116 1.18 10.07 16.07; O121 -3.76 9.07 16.78; Ti126 -2.08 8.93 17.40; O130 -2.37 8.94 19.18; O141 -1.29 7.18 17.15; C149 0.07 11.05 19.25; C150 -0.81 11.67 18.18; C151 -2.03 12.38 18.73; O152 -1.23 10.66 17.23; H153 0.50 11.83 19.87; H154 0.89 10.49 18.79; H155 -0.50 10.37 19.89; H156 -0.19 12.38 17.62; H157 -1.73 13.16 19.43; H158 -2.59 12.84 17.91; H159 -2.68 11.68 19.25; O160 -6.01 10.60 17.11; H161 -5.22 10.00 17.14; H162 -5.64 11.49 17.15", "the saddle": "O83 0.36 9.90 13.61; O85 -2.35 10.91 13.94; O96 0.68 12.48 14.77; Hf97 -3.65 9.37 14.83; Hf101 5.11 10.58 14.77; Hf107 -0.56 10.93 15.14; O109 -1.54 8.99 15.49; O114 -1.65 12.83 15.53; O116 1.22 10.09 16.05; O121 -3.64 8.24 16.74; Ti126 -2.12 8.73 17.39; O130 -2.44 8.98 19.16; O141 -1.08 7.13 17.20; C149 0.45 10.68 19.24; C150 -0.35 11.58 18.32; C151 -1.37 12.44 19.04; O152 -1.05 10.75 17.33; H153 1.06 11.29 19.90; H154 1.10 10.03 18.65; H155 -0.22 10.06 19.84; H156 0.34 12.21 17.75; H157 -0.86 13.10 19.74; H158 -1.93 13.05 18.33; H159 -2.06 11.81 19.60; O160 -3.25 10.77 16.66; H161 -2.16 11.04 17.15; H162 -4.01 11.25 17.02", "the path's end": "O83 0.36 9.91 13.61; O85 -2.35 10.91 13.93; O96 0.67 12.47 14.79; Hf97 -3.64 9.36 14.83; Hf101 5.12 10.58 14.78; Hf107 -0.57 10.93 15.14; O109 -1.52 8.98 15.51; O114 -1.66 12.82 15.54; O116 1.21 10.08 16.05; O121 -3.69 8.15 16.76; Ti126 -2.21 8.75 17.38; O130 -2.44 9.09 19.15; O141 -1.09 7.16 17.20; C149 0.69 10.52 19.25; C150 -0.05 11.58 18.47; C151 -0.97 12.42 19.32; O152 -0.87 10.91 17.44; H153 1.39 10.99 19.94; H154 1.25 9.87 18.57; H155 -0.01 9.90 19.81; H156 0.66 12.20 17.93; H157 -0.38 12.98 20.05; H158 -1.52 13.14 18.71; H159 -1.68 11.79 19.86; O160 -3.13 10.59 16.64; H161 -1.78 11.28 17.42; H162 -3.94 10.93 17.04"}, "notes_on_the_results": {"doubts": ["In the path's start, from which the barrier counts, the gas is bonded to Hf101 and not to the reacting site. By the saddle that hold has given way to Hf97–O160, and the value includes that change."]}, "run_times": ["search for the lowest product with the learned potential PET-MAD and D3(BJ), 2 runs (162 to 171 atoms): 989 to 1,048 s each on 16 vCPUs (AMD EPYC).", "first guesses at the step's saddles with the learned potential PET-MAD and D3(BJ), 2 runs (162 to 171 atoms): 891 to 1,038 s each on 16 vCPUs (AMD EPYC).", "relaxations with a learned potential, and not DFT, 3 runs (150 to 162 atoms): 21 to 95 s each on one shared H100.", "checks of the proposed structures with the learned potential PET-MAD and D3(BJ), 3 runs (162 to 171 atoms): 89 to 389 s each on 8 vCPUs (AMD EPYC, Intel Xeon).", "r²SCAN+rVV10 relaxation in our DFT code, with the learned potential PET-MAD choosing the steps, 15 runs (126 to 162 atoms): 46 to 467 s each on 16 vCPUs (AMD EPYC, Intel Xeon).", "r²SCAN+rVV10 single point in our DFT code, with a search for lower electronic states, 18 runs (126 to 162 atoms): 105 to 421 s each on 16 vCPUs (AMD EPYC, Intel Xeon).", "r²SCAN+rVV10 relaxation of a molecule in our DFT code, with the learned potential PET-MAD choosing the steps (45 atoms): 53 s on 16 vCPUs (AMD EPYC).", "r²SCAN+rVV10 single point of a molecule in our DFT code, with a search for lower electronic states (45 atoms): 74 s on 16 vCPUs (AMD EPYC).", "search for the step's paths with the learned potential PET-MAD and D3(BJ) (162 atoms): 12,673 s on 16 vCPUs (AMD EPYC).", "searches for saddles and their ends with a learned potential, and not DFT, 3 runs (162 atoms): 23 to 730 s each on one shared H100.", "turning groups about their bonds, with no energies: 5 s on 4 vCPUs (AMD EPYC).", "r²SCAN+rVV10 relaxation of a molecule in our DFT code, with the learned potential PET-MAD choosing the steps, 3 runs (3 to 12 atoms): 12 to 39 s each on 8 vCPUs (AMD EPYC, Intel Xeon).", "r²SCAN+rVV10 single point of a molecule in our DFT code, with a search for lower electronic states, 3 runs (3 to 12 atoms): 15 to 51 s each on 8 vCPUs (AMD EPYC, Intel Xeon).", "r²SCAN+rVV10 search for saddles and their ends in our DFT code, with the learned potential PET-MAD choosing the steps (162 atoms): 7,476 s on 16 vCPUs (AMD EPYC).", "rev-vdW-DF2 single point of a molecule in our DFT code, with a search for lower electronic states, 2 runs (3 to 12 atoms): 11 to 36 s each on 8 vCPUs (AMD EPYC, Intel Xeon).", "RPBE single point of a molecule in our DFT code, with a search for lower electronic states, 2 runs (3 to 12 atoms): 6 to 17 s each on 8 vCPUs (AMD EPYC, Intel Xeon).", "HSE06-D3(BJ) single point of a molecule in our DFT code, with a search for lower electronic states, 2 runs (3 to 12 atoms): 12 to 40 s each on 8 vCPUs (AMD EPYC, Intel Xeon).", "ωB97M-V single point of a molecule in our DFT code, with a search for lower electronic states, 2 runs (3 to 12 atoms): 34 to 101 s each on 8 vCPUs (AMD EPYC, Intel Xeon).", "rev-vdW-DF2 single point in our DFT code, with a search for lower electronic states (159 atoms): 91 s on 16 vCPUs (Intel Xeon).", "RPBE single point in our DFT code, with a search for lower electronic states (159 atoms): 62 s on 16 vCPUs (AMD EPYC).", "HSE06-D3(BJ) single point in our DFT code, with a search for lower electronic states (159 atoms): 23 s on one H100.", "ωB97M-V single point in our DFT code, with a search for lower electronic states (159 atoms): 53 s on one H100.", "rev-vdW-DF2 single points on 4 structures in our DFT code, with a search for lower electronic states (162 atoms): 379 s on 16 vCPUs (Intel Xeon).", "RPBE single points on 4 structures in our DFT code, with a search for lower electronic states (162 atoms): 557 s on 16 vCPUs (Intel Xeon).", "HSE06-D3(BJ) single points on 4 structures in our DFT code, with a search for lower electronic states (162 atoms): 93 s on one H100.", "ωB97M-V single points on 4 structures in our DFT code, with a search for lower electronic states (162 atoms): 226 s on one H100.", "r²SCAN+rVV10 force constants by finite differences in our DFT code, 5 runs (150 to 162 atoms): 674 to 4,079 s each on 16 vCPUs (AMD EPYC, Intel Xeon).", "r²SCAN+rVV10 force constants by finite differences in our DFT code, 2 runs (3 to 12 atoms): 35 to 367 s each on 8 vCPUs (AMD EPYC, AMD EPYC 9755)."]}